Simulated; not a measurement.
{"formula": "SrMg11Rh", "space_group": "C2/m", "property": "relaxed structure and formation energy", "method": {"name": "r²SCAN", "program": "dft", "known_error": "On alloys and other crystals with few anions or none in our tests, it missed measured formation enthalpies by 0.05 eV per atom and volumes by 1.5% on average. Its competing phases and elements may have used any of our builds. Put on one zero, their energies agreed within 0.13 meV per atom in nine of ten, but about one magnetic run in fifty ended in another state."}, "notes": ["A learned potential took the relaxation's first steps, and DFT finished it. No distortion of lower symmetry was looked for, except any that an order of spins or orbitals brings, so the crystal may be unstable against one.", "The hull is built from a list of measured and predicted phases of these elements, in the same method. Most of those were relaxed by a learned potential and then loosely by DFT, which in a few left the potential's cell as it was.", "In our tests the cohesive energies of 22 transition metals missed by 0.4 eV per atom on average, and a compound carries its elements' errors in proportion.", "The states at the Fermi level are averaged over about 0.1 eV.", "A label such as Mg1 counts that element's sites, in the structure's order.", "The formation energy is relative to fcc Sr (ferromagnetic in r²SCAN, unlike the real metal; the moments lower that metal by about 8 meV per Sr atom), hcp Mg and fcc Rh.", "Our list of phases has no other structure of this formula, so none was compared."], "values": {"formation_energy_eV_per_atom": -0.118, "energy_above_hull_meV_per_atom": 42, "cohesive_energy_eV_per_atom": 2.12, "band_gap_eV": 0.0, "states_at_fermi_level_per_eV_per_atom": 0.53, "unenhanced_sommerfeld_coefficient_mJ_per_K2_per_mol_of_atoms": 1.25, "density_g_per_cm3": 2.53, "volume_Å3_per_atom": 23.07, "magnetic_order": "none", "dimensions_of_bonding": 3, "is_polar": false, "nearest_neighbours_Å": {"Mg–Rh": 2.79, "Mg–Mg": 2.87, "Sr–Mg": 3.59}, "neighbours": {"Sr": "18 Mg at 3.59 to 3.90 Å and 2 Rh at 3.94 Å", "Mg1": "2 Rh at 2.87 Å, 8 Mg (4 at 2.93 and 4 at 3.02 Å) and 2 Sr at 3.90 Å [icosahedron]", "Mg2": "10 Mg at 2.87 to 3.30 Å and 2 Sr at 3.86 Å [icosahedron]", "Mg3": "1 Rh at 2.79 Å, 9 Mg at 2.93 to 3.40 Å and 2 Sr at 3.59 and 3.71 Å [distorted icosahedron]", "Mg4": "1 Rh at 2.94 Å, 12 Mg at 2.97 to 3.70 Å and 1 Sr at 3.59 Å", "Rh": "10 Mg (4 at 2.79, 2 at 2.87 and 4 at 2.94 Å) and 2 Sr at 3.94 Å [icosahedron]"}, "lowest_mixture_of_other_formulas": [{"formula": "Mg44Rh7", "space_group": "F-43m", "share_of_atoms": 0.56, "formation_energy_eV_per_atom": -0.228, "structure_is_from": "the Materials Project"}, {"formula": "Sr6Mg23", "space_group": "Fm-3m", "share_of_atoms": 0.302, "formation_energy_eV_per_atom": -0.082, "structure_is_from": "the Materials Project"}, {"formula": "Sr2Mg17", "space_group": "P6_3/mmc", "share_of_atoms": 0.138, "formation_energy_eV_per_atom": -0.053, "structure_is_from": "the Materials Project"}], "energy_above_that_mixture_meV_per_atom": 42}, "structure": {"cell": {"a": 5.741, "b": 14.321, "c": 7.8, "beta": 110.7}, "sites": [["Sr", "2a", 0, 0, 0], ["Mg", "2c", 0, 0, 0.5], ["Mg", "4e", 0.25, 0.25, 0], ["Mg", "8j", 0.0967, 0.3951, 0.2306], ["Mg", "8j", 0.1983, 0.1684, 0.364], ["Rh", "2d", 0, 0.5, 0.5]], "relaxed_in": "r²SCAN", "before_relaxation": {"source": "a calculated one from the Alexandria database", "space_group": "C2/m", "cell": {"a": 5.706, "b": 14.463, "c": 7.826, "beta": 110.17}, "sites": [["Sr", "2a", 0, 0, 0], ["Mg", "2c", 0, 0, 0.5], ["Mg", "4e", 0.25, 0.25, 0], ["Mg", "8j", 0.0965, 0.3953, 0.2301], ["Mg", "8j", 0.1948, 0.1683, 0.3646], ["Rh", "2d", 0, 0.5, 0.5]]}}, "notes_on_the_results": {"notes": ["No moments survive from a start with parallel spins."]}, "run_times": {"relaxation_and_ground_state": ["The learned potential PET-MAD, first guess at the structure, which DFT may not use (13 atoms): 13 s on 4 vCPUs (AMD EPYC).", "r²SCAN single point, 2 runs (13 atoms): 14 s (120 k-points, light settings) and 27 s (36 k-points, spin-polarised) on 4 vCPUs (AMD EPYC).", "r²SCAN single point, 2 runs (13 atoms): 10 s (120 k-points, spin-polarised, light settings) and 17 s (375 k-points) on 16 vCPUs (AMD EPYC).", "r²SCAN relaxation, 2 runs (13 atoms, 4 steps): 14 s (160 k-points) and 22 s (375 k-points) on 16 vCPUs (AMD EPYC).", "r²SCAN single point with band energies (13 atoms, 192 k-points, bands at 243 k-points): 15 s on 16 vCPUs (AMD EPYC).", "Together these used 24 vCPU-minutes."]}}